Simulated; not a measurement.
{"formula": "Sr2Sn2As2P", "space_group": "C2/m", "property": "optical response and colour of a metal", "method": {"name": "r²SCAN+rVV10", "program": "dft", "known_error": "In our tests on 21 metals, its reflectance near 633 nm missed the measured one by 4 percentage points in the median, but by 19 to 28 in copper, TiN and AuAl₂, and in an earlier test by 38 in VN."}, "notes": ["The spectrum is that of independent particles, without local fields or spin–orbit coupling. The free electrons' damping isn't calculated, but taken as 0.1 eV. The transitions between bands are smeared by 0.1 eV, and their lifetimes, which would smooth peaks and dips, are left out.", "A reflectance is a flat surface's at normal incidence, and the colour is that of its mirror reflection in daylight. They and ε are means over polarisations. The film is free-standing and has that mean ε, and the sunlight is AM1.5G. The sphere is far smaller than the wavelength, and a value for a range is a mean over photon energy. The dip is the lowest clear local minimum from 390 to 750 nm, and its place is only rough.", "The lowest plasmon is taken as the first energy at which ε₁ rises through zero with an ε₂ under 2, or under 5 if that zero is sharp. The strongest peak of energy loss can lie far higher."], "structure": {"cell": {"a": 15.058, "b": 4.199, "c": 6.694, "beta": 107.14}, "sites": [["Sr", "4i", 0.3489, 0, 0.8252], ["Sn", "4i", 0.0741, 0, 0.6901], ["As", "4i", 0.3175, 0, 0.3211], ["P", "2a", 0, 0, 0]], "relaxed_in": "r²SCAN+rVV10", "starting_structure": "a calculated one from the Alexandria database"}, "values": {"unscreened_plasma_energy_of_free_electrons_eV": 2.72, "least_unscreened_plasma_energy_over_polarisations_eV": 1.5, "polarisation_of_plasmon_and_onset": "in the direction in which the crystal conducts best", "lowest_plasmon_eV": 0.85, "interband_onset_eV": 0.37, "width_of_clear_window_above_plasmon_eV": 0.04, "reflectance_percent": {"450 nm": 38, "550 nm": 36, "633 nm": 34, "650 nm": 34}, "permittivity_at_633_nm": {"ε1": 9.5, "ε2": 9.0}, "dip_in_reflectance": {"wavelength_nm": 670, "reflectance_percent": 34}, "interband_ε2": {"0.5 eV": 1.3, "0.75 eV": 0.58, "1 eV": 1.4, "1.25 eV": 8.0, "1.5 eV": 9.9, "2 eV": 9.1, "3 eV": 13, "5 eV": 7.5}, "colour_CIELAB": {"L*": 67, "a*": 0, "b*": -3, "C*": 3}, "sunlight_absorbed_by_an_opaque_piece_percent": 63, "daylight_through_a_10_nm_film_percent": 42, "width_of_hyperbolic_range_eV": 0.34, "absorption_of_a_small_sphere_in_water_um2_per_um3": {"400 to 700 nm": 8.8, "700 to 1350 nm": 4.0}, "mean_interband_ε2_from_800_to_2500_nm": 4.1}, "ground_state": {"method": "r²SCAN+rVV10", "program": "dft", "energy_above_hull_meV_per_atom": 63, "magnetic_order": "none"}, "notes_on_the_results": {"notes": ["The free electrons' plasma energy is 2.72 eV (3.7 at 15° from c, 2.5 along b and 1.5 at 32° from a). The plasmon is given for light polarised in the direction in which the crystal conducts best. With the transitions between bands, the lowest plasmon lies at 0.85 eV, where that polarisation's ε₁ rises through zero and ε₂, with the free electrons' part, is 3.2. With such a loss a zero counts only if its width is under a fifth of its energy, and this one's width is 0.11 eV, which depends on the assumed damping.", "Up to 8 eV, the mean ε₂ of the transitions between bands has local peaks of 1.3 at 0.5 eV, 10 at 1.4 eV and 16 at 3.3 eV. For light polarised in the direction in which the crystal conducts best, the ε₂ of the transitions between bands first reaches 1 at 0.37 eV. It stays under 1 from the plasmon up to 0.89 eV, which is a clear window of 0.04 eV, less than the transitions are smeared by.", "At 633 nm, by axis, ε is 5.7 + 7.3i nearly perpendicular to the ab plane, 10 + 5.8i along b and 13 + 14i at 5° from a. Depending on the polarisation, the reflectance runs from 26 to 46%, a contrast of 20 points.", "Between 0.5 and 5 eV, a small sphere of it in water absorbs with its most prominent peak at 0.81 eV, where its cross-section for each volume is 9.3 μm² per μm³ and ε is −3.4 + 3.4i for the polarisation that absorbs most. By 5 eV that cross-section has risen further, to 65. The sphere's plasmon needs ε₁ near −3.5 and a small ε₂.", "From 0.47 eV to 0.81 eV the crystal is hyperbolic: ε₁ is negative for one polarisation and positive for another, and in both larger in size than ε₂. The loss matters least at 0.60 eV, where ε is −22 + 8.2i at 8° from c and 7.0 + 1.5i nearly perpendicular to the bc plane. Its lower end is set by the positive ε₁, and just beyond it ε is 2.8 + 2.8i at 29° from a. Its upper end is set by the negative ε₁, and just beyond it ε is −2.8 + 3.3i along c."]}, "run_times": {"this_property": ["r²SCAN+rVV10 single point with independent-particle optics (7 atoms, 336 k-points, 108 bands, k·p interpolation between the k-points): 38 s on 16 vCPUs (AMD EPYC)."]}}